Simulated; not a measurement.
{"formula": "DyH2I", "space_group": "R-3m", "property": "Bader charges", "method": {"name": "r²SCAN+rVV10, with Bader's analysis of the density", "program": "our DFT code", "known_error": "In our tests on ten compounds of lanthanides with 4f in the core, our DFT code's charge on the lanthanide was 0.03 to 0.08 e higher than VASP's, and no other element's differed by more."}, "notes": ["A Bader charge is not an oxidation state: in a salt it's usually smaller, and in an alloy it also counts how the atoms share the space.", "Our own script averages the atoms' charges, and gives any maximum of the density on a bond between two like atoms of a non-metal or metalloid to those atoms.", "The values leave out spin–orbit coupling.", "The remaining notes are on the crystal's structure and ground state.", "Dy is calculated as trivalent, with its 4f electrons held in the core, so their moment and levels are left out. Its PAW file is pslibrary's, regenerated with an added f projector that was set by agreement with VASP.", "The gap in r²SCAN+rVV10 is typically 20 to 30% too narrow, by our tests.", "The ground state's values with spin–orbit coupling are our DFT code's without it, plus the changes that VASP finds in r²SCAN, since our DFT code can't add it with our PAW files that hold 4f electrons in the core."], "structure": {"cell": {"a": 3.834, "c": 33.013}, "sites": [["Dy", "6c", 0, 0, 0.1191], ["H", "6c", 0, 0, 0.186], ["H", "6c", 0, 0, 0.457], ["I", "6c", 0, 0, 0.2795]], "relaxed_in": "r²SCAN+rVV10", "starting_structure": "a calculated one, made by putting other elements into a structure from the Materials Project or the Crystallography Open Database and relaxing it with the learned potential PET-OMat"}, "values": {"mean_charges_e": {"Dy": 1.87, "H": -0.64, "I": -0.59}, "mean_basin_volumes_Å3": {"Dy": 15.2, "H": 8.0, "I": 38.7}}, "ground_state": {"method": "r²SCAN+rVV10", "program": "our DFT code", "energy_above_hull_meV_per_atom": 2, "magnetic_order_without_4f_moments": "none"}, "run_times": {"this_property": ["Our DFT code, r²SCAN+rVV10 single point with Bader charges (8 atoms, 338 k-points): 21 s on 4 vCPUs (Intel Xeon)."]}}